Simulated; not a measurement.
{"formula": "TlHgAlCl4", "space_group": "C2/m", "property": "Bader charges", "method": {"name": "r²SCAN+rVV10, with Bader's analysis of the density", "program": "our DFT code", "known_error": "In our tests on over 100 crystals, our DFT code's and VASP's mean charges of an element differed by 0.01 e in the median, and by about 0.3 e at most, in perchlorates, where our DFT code's match a calculation with all the electrons."}, "notes": ["A Bader charge is not an oxidation state: in a salt it's usually smaller, and in an alloy it also counts how the atoms share the space.", "Our own script averages the atoms' charges, and gives any maximum of the density on a bond between two like atoms of a non-metal or metalloid to those atoms.", "The values leave out spin–orbit coupling.", "The remaining notes are on the crystal's structure and ground state.", "Without spin–orbit coupling, the gap in r²SCAN+rVV10 of a halide of Tl or Pb is typically about 10% too narrow.", "With spin–orbit coupling a gap in r²SCAN+rVV10 is usually too narrow, so it needn't be nearer the real one than the gap without."], "values": {"mean_charges_e": {"Tl": 0.78, "Hg": 0.06, "Al": 2.46, "Cl": -0.82}, "mean_basin_volumes_Å3": {"Tl": 31.7, "Hg": 41.5, "Al": 4.5, "Cl": 35.0}}, "structure": {"cell": {"a": 13.936, "b": 9.124, "c": 8.211, "beta": 114.98}, "sites": [["Tl", "4i", 0.2082, 0, 0.2921], ["Hg", "4i", 0.4417, 0, 0.6416], ["Al", "4i", 0.1781, 0, 0.7712], ["Cl", "4i", 0.0503, 0, 0.8503], ["Cl", "4i", 0.323, 0, 0.0098], ["Cl", "8j", 0.1665, 0.1879, 0.6062]], "relaxed_in": "r²SCAN+rVV10", "starting_structure": "a calculated one from the Alexandria database"}, "ground_state": {"method": "r²SCAN+rVV10", "program": "our DFT code", "energy_above_hull_meV_per_atom": 92, "magnetic_order": "none"}, "notes_on_the_results": {"notes": ["The basins leave out 8% of the cell, where the density is under 0.001 electrons per bohr³."]}, "run_times": {"this_property": ["Our DFT code, r²SCAN+rVV10 single point with Bader charges (14 atoms, 80 k-points): 15 s on 16 vCPUs (Intel Xeon)."]}}